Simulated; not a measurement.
{"formula": "In1.5La0.5O3", "space_group": "Ia-3", "property": "random alloy", "of": {"alloy": "(In1-xLax)2O3", "x": 0.25}, "method": {"name": "r²SCAN on a special quasirandom cell of 120 atoms, at 0 K and without the entropy of mixing; the gap is HSE06's without spin–orbit coupling, self-consistent on one k-point, plus what a dense mesh adds in the end members, and with degenerate band edges averaged", "program": "The DFT code, and icet 4.0 for the arrangement", "known_error": "In our tests on 31 oxides and halides of Zn, Cd, Ga, In, Ge, Sn or Sb, HSE06's gap was nearly always narrower than the measured one, by 0.55 eV on average."}, "notes": ["The distances are means over each shared site's 6 nearest atoms.", "La is spread evenly over 2 kinds of site, though real atoms may prefer one.", "Our list of phases has no other structure of this formula, so none was compared."], "caution": "Some of these results are doubtful; see the notes after them.", "values": {"band_gap_eV": 2.92, "band_gap_with_spin_orbit_eV": null, "gap_type": null, "bowing_at_this_x_eV": null, "end_members_gaps_in_this_structure_eV": {"In2O3": 2.6, "La2O3": 4.92}, "mixing_energy_meV_per_atom": 69.4, "interaction_parameter_eV_per_shared_site": 0.926, "formation_energy_eV_per_atom": -2.239, "density_g_per_cm3": 6.72, "volume_Å3_per_atom": 14.32, "volume_above_vegards_law_percent": 0.0, "mean_nearest_neighbour_distances_Å": {"In–O": 2.21, "La–O": 2.4}}, "structure": {"cell": {"a": 10.464}, "sites": [[{"In": 0.75, "La": 0.25}, "8a", 0, 0, 0], [{"In": 0.75, "La": 0.25}, "24d", 0.2814, 0, 0.25], ["O", "48e", 0.0971, 0.141, 0.6306]], "relaxed_in": "r²SCAN", "starting_structure": "one between the relaxed In2O3 and La2O3, both begun in the structure of In2O3, which is a measured one from the Crystallography Open Database"}, "ground_state": {"method": "r²SCAN", "program": "dft", "energy_above_hull_meV_per_atom": 86}, "notes_on_the_results": {"notes": ["The valence top has only 39% of its weight at Γ, unlike an end member's, so the gap counts as neither direct nor indirect. It may be narrower in a larger cell.", "The gap with spin–orbit coupling has no value, since the valence top's levels lie 0.10 eV apart in this cell, too far to count as one degenerate level, as our way of adding the coupling assumes. The gap without it is taken from the outermost of them.", "The bowing has no value, since a band edge is unlike the end members'. Taken as they stand, the gaps would give 1.62 eV.", "That figure is of the gap at Γ, which is 2.60 eV in In2O3 and 5.09 in La2O3.", "Among measured and predicted phases the hull is of In2O3 (Ia-3) and LaInO3 (Pnma), and lies 17 meV per atom below the end members in this structure, from which the mixing energy is taken.", "The structure is the supercell's average, in In2O3's symmetry, and the atoms lie up to 0.39 Å from its sites. A learned potential took the relaxation's first steps, and DFT finished it.", "The formation energy is relative to tetragonal In, double hcp La and O₂ molecules."]}, "run_times": {"this_property": ["The learned potential PET-MAD, first guess at the structure, which DFT may not use, 2 runs (40 atoms): 12 to 16 s each on 4 vCPUs (Intel Xeon).", "r²SCAN single point, 4 runs (40 atoms): from 15 s (24 k-points) to 81 s (2×2×2 k-mesh, spin-polarised) on 4 vCPUs, summing to 2.7 min.", "r²SCAN single point (40 atoms, 5×5×5 k-mesh): 3 s on one H100 GPU.", "r²SCAN single point, 2 runs (40 atoms): 10 s (4×4×4 k-mesh) and 31 s (3×3×3 k-mesh, spin-polarised) on 16 vCPUs.", "r²SCAN relaxation (40 atoms, 3×3×3 k-mesh, 6 steps): 6 s on one H100 GPU.", "r²SCAN relaxation, 4 runs: from 10 s (40 atoms, 2×2×2 k-mesh, 2 steps) to 5.8 min (120 atoms, 2×2×2 k-mesh, 5 steps) on 16 vCPUs (AMD EPYC), summing to 8.1 min.", "r²SCAN single point with band energies (40 atoms, 3×3×3 k-mesh, bands at 25 k-points): 3 s on one H100 GPU.", "r²SCAN single point with band energies, 3 runs (40 atoms): from 14 s (3×3×3 k-mesh, bands at 2 k-points) to 2.5 min (3 k-points, bands at 3 k-points) on 4 vCPUs (Intel Xeon), summing to 3.9 min.", "r²SCAN single point with band energies, 4 runs: from 11 s (40 atoms, 3×3×3 k-mesh, bands at 14 k-points) to 16 min (120 atoms, 1 k-point, bands at 14 k-points) on 16 vCPUs, summing to 17 min.", "The learned potential PET-MAD, relaxations of the shaken end members, with the choice of their supercell (120 atoms): 73 s on 4 vCPUs (Intel Xeon).", "HSE06 single point with band energies (40 atoms, 3×3×3 k-mesh, bands at 3 k-points): 6.0 min on 32 vCPUs (Intel Xeon).", "HSE06 single point with band energies, 3 runs (40 atoms, bands at 3 k-points): from 1.9 min to 5.2 min (both of those: 3 k-points) on 16 vCPUs (Intel Xeon), summing to 11 min.", "icet and the learned potential PET-MAD, search for a special quasirandom structure, and its relaxation to start DFT from (120 atoms): 57 s on 4 vCPUs (Intel Xeon).", "r²SCAN+SOC single point with band energies, 2 runs (40 atoms, 3 k-points, bands at 3 k-points): 5.1 to 34 min each on 4 vCPUs (Intel Xeon).", "r²SCAN+SOC single point with band energies (120 atoms, 1 k-point, bands at 1 k-point): 44 min on 16 vCPUs (Intel Xeon).", "HSE06 single point with unfolded bands, 2 runs (120 atoms, 1 k-point): 17 min (bands at 1 k-point) and 36 min (bands at 2 k-points) on 16 vCPUs.", "Together these used 42 vCPU-hours and 11 s of an H100.", "Its runs, timed or not, include those on its pure end members."]}}